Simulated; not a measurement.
{"formula": "Y3RuIn2", "space_group": "Cmmm", "property": "Mössbauer parameters", "of": {"nucleus": "99Ru"}, "method": {"name": "r²SCAN", "program": "dft", "known_error": "In our tests its isomer shifts missed 11 measured ones by 0.06 mm/s on average, of a range of 1.9."}, "notes": ["The parameters are for atoms at rest. Velocities are for the γ ray of 89.4 keV. The coupling is eQVzz, for the excited level's tabulated quadrupole moment Q of +231 mb (Stone, IAEA, INDC(NDS)-0833, 2021).", "The isomer shift is against Ru metal, from the density at the nucleus by a straight line that is fitted to the measured shifts of 11 sites. Four of those are complex ions, which we calculated in salts of our own choice. We haven't compared this nucleus's calculated couplings with measured ones.", "Spin–orbit coupling is left out, which can move the gradients at and beside In. In our tests it moved some heavy elements' by next to nothing, and Bi's in Bi₂Se₃ by over half."], "caution": "Some of these results are doubtful; see the notes after them.", "structure": {"cell": {"a": 5.092, "b": 15.172, "c": 7.486}, "sites": [["Y", "4k", 0, 0, 0.2344], ["Y", "8n", 0, 0.3254, 0.2236], ["Ru", "4i", 0, 0.1625, 0], ["In", "2b", 0.5, 0, 0], ["In", "2c", 0.5, 0, 0.5], ["In", "4j", 0, 0.164, 0.5]], "relaxed_in": "r²SCAN", "starting_structure": "a calculated one from the Alexandria database"}, "values": {"sites": {"Ru": {"isomer_shift_mm_per_s": -0.14, "quadrupole_coupling_mm_per_s": -0.08, "Vzz_1e21_V_per_m2": -1.05, "asymmetry": 0.53, "Vzz_axis": "along a"}}}, "ground_state": {"method": "r²SCAN", "program": "dft", "energy_above_hull_meV_per_atom": 30, "magnetic_order": "none"}, "notes_on_the_results": {"notes": ["At Ru, a coarser mesh of k-points changes the quadrupole coupling by 0.01 mm/s.", "By Löwdin's projections, Ru's d orbitals hold 7.48 electrons, and dxy + dx²−y² − (dxz + dyz)/2 − dz² is +0.03, with z along the axis of Vzz. These counts move charge from anions to cations, so they compare only between sites with like neighbours, and to about 0.03 electron. A positive imbalance makes Vzz more positive, but uneven p orbitals, which aren't counted, often outweigh it."]}, "run_times": {"this_property": ["r²SCAN single point with electric field gradients, 2 runs (12 atoms): 10 s (320 k-points) and 19 s (648 k-points) on 16 vCPUs (AMD EPYC).", "r²SCAN single point (12 atoms, 320 k-points): 15 s on 16 vCPUs (AMD EPYC).", "Together these used 12 vCPU-minutes."]}}